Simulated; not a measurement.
{"formula": "Au2InGaTe4", "space_group": "I-4", "property": "plasma frequency and Fermi velocity", "method": {"name": "r²SCAN+rVV10", "program": "The DFT code and BoltzTraP2 26.3.1", "known_error": "In our tests on 28 metals, its plasma frequencies missed the measured ones by 13% in the median and were mostly too high, most of all in the magnets Fe and FeSn, at 1.7 and 2.6 times the measured."}, "caution": "Some of these results are doubtful; see the notes after them.", "structure": {"cell": {"a": 6.31, "c": 12.518}, "sites": [["Au", "2a", 0, 0, 0], ["Au", "2c", 0, 0.5, 0.25], ["In", "2b", 0, 0, 0.5], ["Ga", "2d", 0, 0.5, 0.75], ["Te", "8g", 0.2377, 0.2486, 0.8697]], "relaxed_in": "r²SCAN+rVV10", "starting_structure": "a calculated one from the Open Quantum Materials Database"}, "values": {"plasma_frequency_eV": null, "rms_fermi_velocity_1e5_m_per_s": null, "resistivity_times_mean_free_path_1e-16_ohm_m2": null}, "ground_state": {"method": "r²SCAN+rVV10", "program": "dft", "energy_above_hull_meV_per_atom": 41, "magnetic_order": "none"}, "notes_on_the_results": {"notes": ["BoltzTraP2 interpolated the bands from 16422 irreducible k-points. The sums over the Fermi surface are at 300 K, without spin–orbit coupling. The plasma frequency is Drude's, unscreened. All electrons are taken to have one mean free path λ, which isn't calculated. Correlations that make electrons heavier are left out. The figures below failed a check, so they are only a guide, and aren't given as values.", "The plasma frequency is 0.17 eV in the ab plane and 0.21 along c, with a root mean square of 0.18. The root-mean-square velocity is 4.67 × 10⁵ m/s. On their own k-mesh, these sums have 0.002 states per eV and atom at the Fermi level.", "The resistivity times λ is 9900 × 10⁻¹⁶ Ω m² in the ab plane and 6600 along c, with a harmonic mean of 8500. A product of over 999 isn't given as a value, since it is only rough, and the k-mesh's noise can make it far too low.", "With under 0.02 states per eV and atom at the Fermi level the sums are unsure, since the k-meshes may miss or misjudge such small pockets of carriers. The valence and conduction bands overlap by next to nothing, if at all, so the number of carriers depends strongly on the temperature.", "These figures aren't settled: between the two densest k-meshes that were used, the lowest, the middle and the highest plasma frequency differ by 0.01, 0.01 and 0.01 eV, and their root mean square by 6%.", "A plasma frequency under 0.2 eV may be mostly the k-mesh's noise.", "The remaining notes are on the crystal's structure and ground state.", "The ground state's bands, in r²SCAN+rVV10, touch or overlap only slightly, and that functional can close a real gap."]}, "run_times": {"this_property": ["r²SCAN+rVV10 single point with band energies, 26 runs (8 atoms, 200 k-points): from 12 s (bands at 49 k-points) to 2.6 min (bands at 1,748 k-points) on 16 vCPUs (AMD EPYC), summing to 30 min.", "BoltzTraP2, band interpolation and Boltzmann transport, 5 runs (8 atoms, 4 bands): from 3 s (49 irreducible k-points) to 30 s (2,374 irreducible k-points) on 4 vCPUs (AMD EPYC), summing to 44 s.", "BoltzTraP2, band interpolation and Boltzmann transport, 2 runs (8 atoms, 4 bands): 2.2 min (6,991 irreducible k-points) and 20 min (16,422 irreducible k-points) on 32 vCPUs.", "Together these used 20 vCPU-hours."]}}